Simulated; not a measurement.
{"formula": "Ba3Sc2O5F2", "space_group": "I4/mmm", "property": "infrared spectrum", "method": {"name": "r²SCAN, from the harmonic vibrations at Γ and the Born charges", "program": "dft", "known_error": "In our tests of r²SCAN on 200 measured infrared and Raman lines of 41 crystals, half of the frequencies were within 1.6% and nine in ten within 7%, soft ones worst, but no intensity was compared with a measurement."}, "notes": ["By symmetry, the optical modes are 4A1g + B1g + 5Eg, seen in Raman spectra alone; 5A2u + 6Eu, seen in infrared spectra alone; and B2u, seen in neither.", "Only a few kinds of bond are examined in naming a mode's motion, so it may also stretch others.", "The lines are at their harmonic, transverse frequencies. Stability away from Γ wasn't calculated. Intensities are areas, averaged over directions and for a mole of the formula as it's written. A relative one has the largest as 100, and is null where symmetry forbids the line. Brackets give the direction of the field that is absorbed. Only the main shares of the kinetic energy are given.", "The remaining notes are on the crystal's structure and ground state.", "The gap in r²SCAN is typically 20 to 30% too narrow, by our tests."], "structure": {"cell": {"a": 4.154, "c": 22.146}, "sites": [["Ba", "2a", 0, 0, 0], ["Ba", "4e", 0, 0, 0.1755], ["Sc", "4e", 0, 0, 0.4097], ["O", "2b", 0, 0, 0.5], ["O", "8g", 0, 0.5, 0.1014], ["F", "4e", 0, 0, 0.2998]], "relaxed_in": "r²SCAN", "starting_structure": "a calculated one, made by putting other elements into a structure from the Materials Project or the Crystallography Open Database and relaxing it with the learned potential PET-OMat"}, "values": {"infrared_active_lines": 11, "strongest_line_cm-1": 305, "its_intensity_km_per_mol": 4115, "total_intensity_km_per_mol": 9178, "highest_polar_longitudinal_frequency_cm-1": 747, "lines": [{"frequency_cm-1": 63, "symmetry": "Eg", "relative_intensity": null, "raman_active": true, "kinetic_energy": "Ba 80%"}, {"frequency_cm-1": 76, "symmetry": "Eu (⊥ c)", "relative_intensity": 2, "raman_active": false, "kinetic_energy": "Ba 98%"}, {"frequency_cm-1": 110, "symmetry": "A2u (∥ c)", "relative_intensity": 5, "raman_active": false, "kinetic_energy": "Ba 80%"}, {"frequency_cm-1": 127, "symmetry": "A1g", "relative_intensity": null, "raman_active": true, "kinetic_energy": "Ba 87%"}, {"frequency_cm-1": 131, "symmetry": "Eu (⊥ c)", "relative_intensity": 22, "raman_active": false, "kinetic_energy": "F 68%, Ba 21%"}, {"frequency_cm-1": 139, "symmetry": "Eg", "relative_intensity": null, "raman_active": true, "kinetic_energy": "F 78%"}, {"frequency_cm-1": 175, "symmetry": "A2u (∥ c)", "relative_intensity": 3, "raman_active": false, "kinetic_energy": "Sc 45%, Ba 35%, O 21%"}, {"frequency_cm-1": 176, "symmetry": "Eu (⊥ c)", "relative_intensity": 4, "raman_active": false, "kinetic_energy": "O 38%, Sc 25%, F 25%"}, {"frequency_cm-1": 202, "symmetry": "Eg", "relative_intensity": null, "raman_active": true, "kinetic_energy": "Sc 42%, O 28%, F 19%"}, {"frequency_cm-1": 215, "symmetry": "A2u (∥ c)", "relative_intensity": 22, "raman_active": false, "kinetic_energy": "F 64%, Ba 19%"}, {"frequency_cm-1": 235, "symmetry": "B2u", "relative_intensity": null, "raman_active": false, "kinetic_energy": "O 100%"}, {"frequency_cm-1": 241, "symmetry": "A1g", "relative_intensity": null, "raman_active": true, "kinetic_energy": "F 90%"}, {"frequency_cm-1": 248, "symmetry": "B1g", "relative_intensity": null, "raman_active": true, "kinetic_energy": "O 100%"}, {"frequency_cm-1": 249, "symmetry": "Eu (⊥ c)", "relative_intensity": 0, "raman_active": false, "kinetic_energy": "O 92%"}, {"frequency_cm-1": 277, "symmetry": "A1g", "relative_intensity": null, "raman_active": true, "kinetic_energy": "Sc 54%, O 27%"}, {"frequency_cm-1": 303, "symmetry": "Eg", "relative_intensity": null, "raman_active": true, "kinetic_energy": "O 61%, Sc 38%"}, {"frequency_cm-1": 305, "symmetry": "Eu (⊥ c)", "relative_intensity": 100, "raman_active": false, "kinetic_energy": "O 53%, Sc 46%"}, {"frequency_cm-1": 397, "symmetry": "A2u (∥ c)", "relative_intensity": 9, "raman_active": false, "kinetic_energy": "O 71%, Sc 16%"}, {"frequency_cm-1": 473, "symmetry": "Eg", "relative_intensity": null, "raman_active": true, "kinetic_energy": "O 95%", "motion": "stretches Sc–O"}, {"frequency_cm-1": 475, "symmetry": "Eu (⊥ c)", "relative_intensity": 41, "raman_active": false, "kinetic_energy": "O 95%", "motion": "stretches Sc–O"}, {"frequency_cm-1": 492, "symmetry": "A1g", "relative_intensity": null, "raman_active": true, "kinetic_energy": "O 61%, Sc 37%"}, {"frequency_cm-1": 701, "symmetry": "A2u (∥ c)", "relative_intensity": 16, "raman_active": false, "kinetic_energy": "O 88%", "motion": "stretches Sc–O"}]}, "ground_state": {"method": "r²SCAN", "program": "dft", "energy_above_hull_meV_per_atom": 0, "magnetic_order": "none"}, "notes_on_the_results": {"notes": ["The Born charges, as means over directions and each element's atoms, are 2.64 for Ba, 3.74 for Sc, −2.49 for O and −1.47 for F. A line's dipole needn't follow from the mean Born charges, since their principal values run from 2.89 to 4.17 for Sc, from −3.54 to −1.72 for O and from −1.96 to −1.23 for F."]}, "run_times": {"this_property": ["r²SCAN DFPT Γ-point phonons, permittivity and Born charges with their ground state (12 atoms, 49 k-points, further k-points of its own for the field's response): 16 s on 16 vCPUs (AMD EPYC)."]}}